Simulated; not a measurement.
{"formula": "Sr3Ni3Si7", "space_group": "Amm2", "property": "relaxed structure and formation energy", "method": {"name": "r²SCAN", "program": "dft", "known_error": "On alloys and other crystals with few anions or none in our tests, it missed measured formation enthalpies by 0.05 eV per atom and volumes by 1.5% on average. Its competing phases and elements may have used any of our builds. Put on one zero, their energies agreed within 0.13 meV per atom in nine of ten, but about one magnetic run in fifty ended in another state."}, "notes": ["A learned potential took the relaxation's first steps, and DFT finished it. No distortion of lower symmetry was looked for, except any that an order of spins or orbitals brings, so the crystal may be unstable against one.", "The hull is built from a list of measured and predicted phases of these elements, in the same method. Most of those were relaxed by a learned potential and then loosely by DFT, which in a few left the potential's cell as it was.", "In our tests the cohesive energies of 22 transition metals missed by 0.4 eV per atom on average, and a compound carries its elements' errors in proportion.", "The states at the Fermi level are averaged over about 0.1 eV.", "A label such as Sr1 counts that element's sites, in the structure's order.", "The formation energy is relative to fcc Sr (ferromagnetic in r²SCAN, unlike the real metal; the moments lower that metal by about 8 meV per Sr atom), ferromagnetic fcc Ni and diamond Si.", "Our list of phases has no other structure of this formula, so none was compared."], "structure": {"cell": {"a": 4.244, "b": 4.074, "c": 26.71}, "sites": [["Sr", "2a", 0, 0, 0], ["Sr", "2a", 0, 0, 0.3652], ["Sr", "2b", 0.5, 0, 0.6817], ["Ni", "2a", 0, 0, 0.132], ["Ni", "2b", 0.5, 0, 0.5467], ["Ni", "2b", 0.5, 0, 0.8145], ["Si", "2a", 0, 0, 0.2191], ["Si", "2a", 0, 0, 0.5904], ["Si", "2a", 0, 0, 0.7749], ["Si", "2b", 0.5, 0, 0.0899], ["Si", "2b", 0.5, 0, 0.2744], ["Si", "2b", 0.5, 0, 0.4581], ["Si", "2b", 0.5, 0, 0.9056]], "relaxed_in": "r²SCAN", "before_relaxation": {"source": "a calculated one, made by putting other elements into a structure from the Materials Project or the Crystallography Open Database and relaxing it with the learned potential PET-OMat", "space_group": "Amm2", "cell": {"a": 4.281, "b": 4.076, "c": 26.8}, "sites": [["Sr", "2a", 0, 0, 0], ["Sr", "2a", 0, 0, 0.3669], ["Sr", "2b", 0.5, 0, 0.6828], ["Ni", "2a", 0, 0, 0.133], ["Ni", "2b", 0.5, 0, 0.5469], ["Ni", "2b", 0.5, 0, 0.8152], ["Si", "2a", 0, 0, 0.2198], ["Si", "2a", 0, 0, 0.5902], ["Si", "2a", 0, 0, 0.7761], ["Si", "2b", 0.5, 0, 0.0906], ["Si", "2b", 0.5, 0, 0.275], ["Si", "2b", 0.5, 0, 0.4585], ["Si", "2b", 0.5, 0, 0.9062]]}}, "values": {"formation_energy_eV_per_atom": -0.49, "energy_above_hull_meV_per_atom": 41, "cohesive_energy_eV_per_atom": 4.49, "band_gap_eV": 0.0, "states_at_fermi_level_per_eV_per_atom": 0.34, "unenhanced_sommerfeld_coefficient_mJ_per_K2_per_mol_of_atoms": 0.8, "density_g_per_cm3": 4.57, "volume_Å3_per_atom": 17.76, "magnetic_order": "none", "dimensions_of_bonding": 3, "is_polar": true, "nearest_neighbours_Å": {"Ni–Si": 2.3, "Sr–Si": 3.11}, "neighbours": {"Sr1 and Sr2": "10 Si at 3.13 to 3.29 Å and 4 Ni at 3.19 to 3.24 Å [more Si from 3.90 Å]", "Sr3": "12 Si at 3.11 to 3.27 Å and 4 Ni at 3.23 Å", "Ni1, Ni2 and Ni3": "5 Si at 2.30 to 2.43 Å and 4 Sr at 3.19 to 3.24 Å", "Si1": "1 Ni at 2.33 Å, 4 Si (2 at 2.52 and 2 at 2.59 Å) and 4 Sr at 3.11 Å", "Si2 and Si4": "4 Ni at 2.32 to 2.42 Å, 4 Si at 2.94 Å and 4 Sr at 3.16 to 3.23 Å", "Si3 and Si5": "2 Ni at 2.30 to 2.37 Å, 2 Si at 2.52 to 2.59 Å and 4 Sr at 3.16 to 3.27 Å [4 more Si at 2.94 Å]", "Si6 and Si7": "1 Ni at 2.37 to 2.43 Å, 2 Si at 2.47 Å and 6 Sr at 3.13 to 3.29 Å"}, "shortest_distances_of_other_pairs_Å": {"Ni–Ni": 3.72}, "lowest_mixture_of_other_formulas": [{"formula": "SrNiSi2", "space_group": "R-3m", "share_of_atoms": 0.769, "formation_energy_eV_per_atom": -0.574, "structure_is_from": "Alexandria"}, {"formula": "NiSi2", "space_group": "Fm-3m", "share_of_atoms": 0.115, "formation_energy_eV_per_atom": -0.351, "structure_is_from": "the Materials Project"}, {"formula": "SrSi2", "space_group": "P4_132", "share_of_atoms": 0.115, "formation_energy_eV_per_atom": -0.424, "structure_is_from": "the Materials Project"}], "energy_above_that_mixture_meV_per_atom": 41}, "notes_on_the_results": {"notes": ["No lower state came from starting with parallel or opposed spins."]}, "run_times": {"relaxation_and_ground_state": ["The learned potential PET-OMat, first guess at the structure, which DFT may not use (13 atoms): 8 s on 4 vCPUs (AMD EPYC).", "r²SCAN single point, 5 runs (13 atoms): from 18 s (243 k-points, light settings) to 30 s (60 k-points, spin-polarised) on 4 vCPUs, summing to 1.8 min.", "r²SCAN single point, 10 runs: from 12 s (13 atoms, 243 k-points, spin-polarised, light settings) to 37 s (26 atoms, 100 k-points, spin-polarised, light settings) on 16 vCPUs (AMD EPYC), summing to 3.8 min.", "r²SCAN relaxation, 2 runs (13 atoms): 15 s (243 k-points, 5 steps) and 19 s (480 k-points, 3 steps) on 16 vCPUs (AMD EPYC).", "r²SCAN single point with band energies (13 atoms, 200 k-points, bands at 179 k-points): 18 s on 16 vCPUs (AMD EPYC).", "Together these used 82 vCPU-minutes."]}}